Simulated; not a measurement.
{"formula": "Zr4MnBi2", "space_group": "I4/mcm", "property": "vacancy", "of": {"defect": "Mn vacancy", "charge": 0}, "method": {"name": "r²SCAN supercell, relaxed in a fixed cell", "program": "dft", "known_error": "In 25 pure metals the vacancy's energy was 0.3 eV from the measured one on average and up to 1.1 eV off; no alloy or metallic compound was checked, and of magnetic compounds only two oxides, whose O vacancies were 0.3 and 0.9 eV too high."}, "notes": ["It is in an antiferromagnetic supercell of 56 atoms that repeats every 10.7 Å.", "In the compound the chemical potential of Mn is at most its element's, and wherever it is lower, the vacancy costs less by as much.", "The values leave out spin–orbit coupling.", "The remaining notes are on the crystal's structure and ground state.", "r²SCAN can give a metal moments that are too large, or that the real one lacks, and can choose the wrong order."], "values": {"formation_energy_with_its_atom_put_in_its_element_eV": 2.92, "the_same_with_no_atom_moved_eV": 2.97, "element_as": "antiferromagnetic δ-Mn (space group Im-3m, lower in r²SCAN than its usual form)", "change_of_net_moment_muB": 7.3}, "structure": {"cell": {"a": 11.17, "c": 5.363}, "sites": [["Zr", "16k", 0.0816, 0.1988, 0], ["Mn", "4a", 0, 0, 0.25], ["Bi", "8h", 0.1419, 0.6419, 0]], "relaxed_in": "r²SCAN", "starting_structure": "a calculated one, made by putting other elements into a structure from the Materials Project or the Crystallography Open Database and relaxing it with the learned potential PET-OMat"}, "ground_state": {"method": "r²SCAN", "program": "dft", "energy_above_hull_meV_per_atom": 0, "magnetic_order": "antiferromagnetic"}, "notes_on_the_results": {"notes": ["Relaxing moves the nearest atoms: 2 Mn by 0.05 Å inwards; 8 Zr by 0.01 Å outwards.", "A learned potential (PET-OMat) gave DFT its first guess, and found no other low minimum by pushing the atoms around this vacancy. The potential also relaxed nearby atoms of other elements into the empty site. Only its lowest result was a further starting structure for DFT, with one Zr moved in from 2.7 Å away. That gave no clearly lower form. Also relaxed: the same site from a starting structure with another element's atom in the empty site, 0.21 eV higher (its largest move is Zr's 1.85 Å and its shortest new contact is Zr–Zr at 2.83 Å). That comparison is only on the relaxation's coarser k-points."]}, "run_times": {"this_property": ["The learned potential PET-OMat, relaxations of a supercell with a vacancy (55 atoms, 1 defect position): 47 s on 16 vCPUs (AMD EPYC).", "r²SCAN relaxation in a fixed cell, 2 runs (3×3×3 k-mesh, spin-polarised): 98 s (56 atoms, 4 steps) and 2.2 min (55 atoms, 5 steps) on 16 vCPUs (AMD EPYC).", "r²SCAN single point, 4 runs (spin-polarised): from 13 s (28 atoms, 54 k-points) to 3.4 min (55 atoms, 108 k-points) on 16 vCPUs (AMD EPYC), summing to 5.8 min.", "r²SCAN relaxation in a fixed cell (55 atoms, 3×3×3 k-mesh, spin-polarised, 19 steps): 23 min on 16 vCPUs (Intel Xeon).", "Together these used 9.0 vCPU-hours.", "Its runs, timed or not, include those on the perfect crystal, but not any shared ones behind its element's energy.", "Besides those, the learned potential PET-OMat, relaxations with an atom of another element moved into the empty site: 5 min on 16 vCPUs (AMD EPYC), for 64 vacancies at once."]}}